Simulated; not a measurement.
{"formula": "TaCoNi6", "space_group": "P4/mmm", "property": "relaxed structure and formation energy", "method": {"name": "r²SCAN", "program": "dft", "known_error": "On magnetic metals in our tests, it missed measured formation enthalpies by 0.08 eV per atom and volumes by 2% on average. Its competing phases and elements may have used any of our builds. Put on one zero, their energies agreed within 0.13 meV per atom in nine of ten, but about one magnetic run in fifty ended in another state."}, "notes": ["A learned potential took the relaxation's first steps, and DFT finished it. No distortion of lower symmetry was looked for, except any that an order of spins or orbitals brings, so the crystal may be unstable against one.", "The values with spin–orbit coupling rest on a further run, with no atom moved and the spins started along c. All the others leave it out.", "The hull is built from a list of measured and predicted phases of these elements, in the same method. Most of those were relaxed by a learned potential and then loosely by DFT, which in a few left the potential's cell as it was.", "In our tests the cohesive energies of 22 transition metals missed by 0.4 eV per atom on average, and a compound carries its elements' errors in proportion.", "The states at the Fermi level are averaged over about 0.1 eV.", "A label such as Ni1 counts that element's sites, in the structure's order.", "The formation energy is relative to bcc Ta, ferromagnetic fcc Co (lower in r²SCAN than its usual form) and ferromagnetic fcc Ni.", "Our list of phases has no other structure of this formula, so none was compared.", "r²SCAN puts the magnetic metals Cr, Fe and Co too low in energy beside many of their compounds, so one that has been made can seem unstable, most of all where that element is among its competing phases. In our tests, the formation energies of CoSb, Co₂P, Zr₂Co, HfCo₂, FeGe, FeSi and Cr₃Si lay about 0.1 to 0.2 eV per atom above measured ones, but those of Pt's alloys with Cr or Fe (CrPt₃, FePt, FePt₃ and Fe₃Pt) lay about as far below.", "r²SCAN can give a metal moments that are too large, or that the real one lacks, and can choose the wrong order."], "values": {"formation_energy_eV_per_atom": -0.129, "energy_above_hull_meV_per_atom": 48, "cohesive_energy_eV_per_atom": 5.2, "band_gap_eV": 0.0, "states_at_fermi_level_per_eV_per_atom": 0.74, "unenhanced_sommerfeld_coefficient_mJ_per_K2_per_mol_of_atoms": 1.75, "density_g_per_cm3": 10.82, "volume_Å3_per_atom": 11.36, "magnetic_order": "antiferromagnetic", "kind_of_order_is_decided_in_this_method": true, "net_moment_μB_per_formula_unit": 0.0, "formation_energy_with_spin_orbit_eV_per_atom": -0.132, "band_gap_with_spin_orbit_eV": 0.0, "states_at_fermi_level_with_spin_orbit_per_eV_per_atom": 0.74, "dimensions_of_bonding": 3, "is_polar": false, "nearest_neighbours_Å": {"Ni–Ni": 2.48, "Co–Ni": 2.49, "Ta–Ni": 2.53}, "neighbours": {"Ta": "12 Ni (4 at 2.53 and 8 at 2.54 Å) [cuboctahedron]", "Co": "12 Ni (8 at 2.49 and 4 at 2.53 Å) [cuboctahedron]", "Ni1": "8 Ni at 2.52 Å, 2 Ta at 2.53 Å and 2 Co at 2.53 Å [cuboctahedron]", "Ni2": "8 Ni (2 at 2.48, 4 at 2.52 and 2 at 2.58 Å), 2 Co at 2.49 Å and 2 Ta at 2.54 Å [cuboctahedron]"}, "shortest_distances_of_other_pairs_Å": {"Ta–Ta": 3.54, "Co–Co": 3.54, "Ta–Co": 3.58}, "lowest_mixture_of_other_formulas": [{"formula": "TaNi3", "space_group": "I4/mmm", "share_of_atoms": 0.5, "formation_energy_eV_per_atom": -0.341, "structure_is_from": "the Materials Project"}, {"formula": "CoNi8", "space_group": "I4/mmm", "share_of_atoms": 0.321, "formation_energy_eV_per_atom": -0.007, "structure_is_from": "Alexandria"}, {"formula": "CoNi", "space_group": "Pmma", "share_of_atoms": 0.179, "formation_energy_eV_per_atom": -0.024, "structure_is_from": "our own calculations"}], "energy_above_that_mixture_meV_per_atom": 48}, "structure": {"cell": {"a": 5.067, "c": 3.539}, "sites": [["Ta", "1a", 0, 0, 0], ["Co", "1c", 0.5, 0.5, 0], ["Ni", "2f", 0, 0.5, 0], ["Ni", "4k", 0.2549, 0.2549, 0.5]], "relaxed_in": "r²SCAN", "before_relaxation": {"source": "a calculated one from the Alexandria database", "space_group": "P4/mmm", "cell": {"a": 5.119, "c": 3.571}, "sites": [["Ta", "1a", 0, 0, 0], ["Co", "1c", 0.5, 0.5, 0], ["Ni", "2f", 0, 0.5, 0], ["Ni", "4k", 0.256, 0.256, 0.5]]}}, "run_times": {"relaxation_and_ground_state": ["The learned potential PET-OMat, first guess at the structure, which DFT may not use (8 atoms): 13 s on 4 vCPUs (AMD EPYC).", "r²SCAN single point, 9 runs: from 12 s (8 atoms, 504 k-points, light settings) to 93 s (16 atoms, 252 k-points, spin-polarised, light settings) on 4 vCPUs (Intel Xeon), summing to 6.1 min.", "r²SCAN single point, 4 runs (spin-polarised): from 23 s (16 atoms, 252 k-points, light settings) to 71 s (16 atoms, 512 k-points) on 16 vCPUs (Intel Xeon), summing to 3.0 min.", "r²SCAN relaxation, 2 runs (spin-polarised, 5 steps): 20 s (8 atoms, 432 k-points) and 27 s (16 atoms, 216 k-points) on 16 vCPUs (Intel Xeon).", "r²SCAN single point with band energies (16 atoms, 512 k-points, bands at 224 k-points, spin-polarised): 96 s on 16 vCPUs (Intel Xeon).", "r²SCAN single point with density of states (16 atoms, 96 k-points, 768-point k-mesh for the density of states, spin-polarised): 62 s on 16 vCPUs (Intel Xeon).", "r²SCAN+SOC single point with density of states (16 atoms, 96 k-points, 768-point k-mesh for the density of states): 3.9 min on 16 vCPUs (Intel Xeon).", "Together these used 3.2 vCPU-hours."]}}